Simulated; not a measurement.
{"subject": "Segregation of O as an interstitial to the coincidence interface of tetragonal MoSi2(110) with β-Si3N4(0001)", "series": ["Guests as interstitials at the coincidence interface of tetragonal MoSi2(110) with β-Si3N4(0001), in which the guest changes", "O as an interstitial at the interfaces of MoSi2 (C11b), in which the other material or the faces that meet changes"], "method": "Plane-wave PAW r²SCAN, at a cutoff of 540 eV, with no spin–orbit coupling, zero-point energy or entropy. The periodic cell has 110 sites and one guest for every 0.53 nm² of the interface, 7.8 Å from its images. Its size is fixed, and its second interface, whose atoms are held, is 13.6 Å away across the MoSi2. The learned potential PET-MAD proposed forms at the interface from 198 starts. r²SCAN relaxed 21 of those forms, mostly the likeliest to be lowest. The perfect crystal, in a cell of 81 sites, was searched likewise. Throughout, the perfect crystal included, the guest is an added atom. It may prefer another sort of site, which isn't compared here. A guest beside a vacancy wasn't tried, and a large one may lie lower there. Nor was it tried on the sites of the Si3N4 or inside that, where it may lie lower. Relaxations ran to 0.015 eV/Å, looser than the program's default, on 6 k-points with a Gaussian smearing of 0.25 eV. Each energy is a single point on 42 k-points, at a smearing of 0.15 eV, with a search for lower electronic states, extrapolated to no smearing. In those the program solves a few k-points and interpolates to the rest, which isn't its default, and the search's trials take a coarser mesh. The other cells' meshes are about as dense. The other methods are such single points on r²SCAN's lowest structures, scaled to their own volume of MoSi2: PBEsol (510 eV, lengths × 0.9978) and RPBE (510 eV, lengths × 1.0101). Neighbours are an element's atoms up to 1.25 times as far as its nearest. A segregation energy is a form's energy less that of the guest's lowest form in the perfect crystal, so a negative one means that the interface binds it. The perfect crystal's lowest form was also relaxed in r²SCAN in a cell of 432 sites. That changes its lowest energy by -0.08 eV in r²SCAN, -0.08 eV in PBEsol and -0.08 eV in RPBE, and the segregation energies count from there. Whether the guest would dissolve or precipitate isn't tested.", "known_errors": "In our tests on 6 cases at interfaces, twice the area moved the lowest segregation energy by 0.04 eV on average (8% of the mean size, and at most 0.11 eV), and the change in the work of separation by 0.07 eV on average (8% of the mean size, and at most 0.18 eV). Harder searches on other potentials found a form over 0.05 eV lower, in the bulk or at the interface, in none of 20 random cases, and on the faces in 4 of 20. None of those tests had a compound wire or SiO2. An added guest in a conducting compound has many forms. In MoSi2 and WSi2 a defect's energy can converge slowly with the cell's size. So a weak binding's sign may differ at a lower coverage. ", "lab_check": "Too few measurements could be compared to pass or fail our segregation energies at interfaces. Against the only one, a loosely measured enthalpy at Al's interface with Al₂O₃, r²SCAN bound the guest too weakly, by 57% of the measured size.", "clean_interface": {"method": "r²SCAN", "surface_cells_of_wire_and_partner": [3, 1], "angle_between_their_shortest_lattice_vectors_deg": 29.9, "wire_strain_percent": 0, "partner_principal_strains_percent": [3.1, 2.8], "wire_thickness_A": 13.6, "partner_thickness_A": 12.1, "wire_atoms_in_a_full_layer": 9, "wire_atoms_added_at_the_interface": 0, "wires_outer_layers": [{"atoms": 9, "spacing_from_the_partners_first_layer_A": 2.05}], "pairs_across_the_interface": {"Mo-N": {"shortest_A": 2.8}, "Mo-Si": {"shortest_A": 2.46, "within_3.18_A": {"pairs_per_nm2": 5.6, "mean_A": 2.51}}, "Si-N": {"shortest_A": 1.77, "within_2.18_A": {"pairs_per_nm2": 7.5, "mean_A": 1.89}}, "Si-Si": {"shortest_A": 2.51, "within_2.66_A": {"pairs_per_nm2": 7.5, "mean_A": 2.57}}}, "work_of_separation_J_m2": 2.25, "work_of_adhesion_against_a_perfect_face_J_m2": 2.25, "work_of_parting_one_layer_within_the_wire_J_m2": 3.57, "found_by": "learned potentials' searches over translations and the number of the wire's formula units, with the lowest forms relaxed in r²SCAN. The orientation and termination were chosen, and the interface was kept sharp."}, "in_the_perfect_crystal": [{"form": "interstitial", "r²SCAN": {"nearest_site_of_the_clean_cell_A": 1.65, "guest_to_neighbours_A": {"Si": [1.79, 1.79], "Mo": [2.04, 2.04]}, "guest_Voronoi_volume_A3": 8.7, "largest_move_of_the_host_A": 0.22, "guest_Bader_charge_e": -1.67}}, {"form": "interstitial", "r²SCAN": {"nearest_site_of_the_clean_cell_A": 1.19, "guest_to_neighbours_A": {"Si": [1.6, 1.74], "Mo": [1.98]}, "guest_Voronoi_volume_A3": 9.4, "largest_move_of_the_host_A": 0.45, "guest_Bader_charge_e": -1.73, "above_the_lowest_eV": 0.14}}], "at_the_interface": [{"form": "interstitial, 0.6 Å from the plane", "such_places_per_nm2": 1.88, "r²SCAN": {"nearest_site_of_the_clean_cell_A": 1.03, "guest_to_neighbours_A": {"Si": [1.7, 1.79], "Mo": [2.31, 2.31]}, "guest_Voronoi_volume_A3": 12.4, "largest_move_of_the_host_A": 0.79, "guest_Bader_charge_e": -1.61, "segregation_energy_eV": -4.05}}, {"form": "interstitial, 0.5 Å from the plane", "such_places_per_nm2": 1.88, "r²SCAN": {"nearest_site_of_the_clean_cell_A": 1.35, "guest_to_neighbours_A": {"Si": [1.68, 1.73]}, "guest_Voronoi_volume_A3": 12.3, "largest_move_of_the_host_A": 0.52, "guest_Bader_charge_e": -1.64, "segregation_energy_eV": -3.96}}, {"form": "interstitial, 0.3 Å from the plane, towards the Si3N4", "such_places_per_nm2": 1.88, "r²SCAN": {"nearest_site_of_the_clean_cell_A": 1.41, "guest_to_neighbours_A": {"Si": [1.61], "Mo": [1.84]}, "guest_Voronoi_volume_A3": 12.7, "largest_move_of_the_host_A": 0.79, "guest_Bader_charge_e": -1.4, "segregation_energy_eV": -3.92}}, {"form": "interstitial, 0.2 Å from the plane", "such_places_per_nm2": 1.88, "r²SCAN": {"nearest_site_of_the_clean_cell_A": 1.34, "guest_to_neighbours_A": {"Si": [1.67, 1.81], "Mo": [1.93]}, "guest_Voronoi_volume_A3": 11.2, "largest_move_of_the_host_A": 0.84, "guest_Bader_charge_e": -1.62, "segregation_energy_eV": -3.84}}, {"form": "interstitial, 0.3 Å from the plane", "such_places_per_nm2": 1.88, "r²SCAN": {"nearest_site_of_the_clean_cell_A": 1.47, "guest_to_neighbours_A": {"Si": [1.7, 1.76], "Mo": [2.05]}, "guest_Voronoi_volume_A3": 11.5, "largest_move_of_the_host_A": 0.27, "guest_Bader_charge_e": -1.64, "segregation_energy_eV": -3.8}}, {"form": "interstitial, 0.2 Å from the plane", "such_places_per_nm2": 1.88, "r²SCAN": {"nearest_site_of_the_clean_cell_A": 1.48, "guest_to_neighbours_A": {"Si": [1.71, 1.72], "Mo": [2.11]}, "guest_Voronoi_volume_A3": 12.4, "largest_move_of_the_host_A": 0.43, "guest_Bader_charge_e": -1.65, "segregation_energy_eV": -3.73}}, {"form": "interstitial, 1.3 Å from the plane", "such_places_per_nm2": 1.88, "r²SCAN": {"nearest_site_of_the_clean_cell_A": 1.32, "guest_to_neighbours_A": {"Si": [1.77, 1.92], "Mo": [2.21, 2.22, 2.32]}, "guest_Voronoi_volume_A3": 10.3, "largest_move_of_the_host_A": 0.52, "guest_Bader_charge_e": -1.58, "segregation_energy_eV": -3.69}}, {"form": "interstitial, 1.1 Å from the plane", "such_places_per_nm2": 1.88, "r²SCAN": {"nearest_site_of_the_clean_cell_A": 0.89, "guest_to_neighbours_A": {"Si": [1.7, 1.86], "Mo": [2.25, 2.25]}, "guest_Voronoi_volume_A3": 10.3, "largest_move_of_the_host_A": 0.89, "guest_Bader_charge_e": -1.61, "segregation_energy_eV": -3.62}}, {"form": "interstitial, 0.6 Å from the plane", "such_places_per_nm2": 1.88, "r²SCAN": {"nearest_site_of_the_clean_cell_A": 1.04, "guest_to_neighbours_A": {"Si": [1.68, 1.78], "Mo": [2.3, 2.31]}, "guest_Voronoi_volume_A3": 12.4, "largest_move_of_the_host_A": 0.76, "guest_Bader_charge_e": -1.62, "segregation_energy_eV": -3.62}}, {"form": "interstitial, 0.4 Å from the plane", "such_places_per_nm2": 1.88, "r²SCAN": {"nearest_site_of_the_clean_cell_A": 1.28, "guest_to_neighbours_A": {"Si": [1.71, 1.79], "Mo": [2.06]}, "guest_Voronoi_volume_A3": 11.8, "largest_move_of_the_host_A": 0.84, "guest_Bader_charge_e": -1.61, "segregation_energy_eV": -3.59}}, {"form": "interstitial, 0.4 Å from the plane, towards the Si3N4", "such_places_per_nm2": 1.88, "r²SCAN": {"nearest_site_of_the_clean_cell_A": 1.32, "guest_to_neighbours_A": {"Si": [1.61], "Mo": [1.84]}, "guest_Voronoi_volume_A3": 12.5, "largest_move_of_the_host_A": 0.63, "guest_Bader_charge_e": -1.39, "segregation_energy_eV": -3.57}}, {"form": "interstitial, 1.0 Å from the plane", "such_places_per_nm2": 1.88, "r²SCAN": {"nearest_site_of_the_clean_cell_A": 1.52, "guest_to_neighbours_A": {"Si": [1.69, 1.87], "Mo": [2.23, 2.26]}, "guest_Voronoi_volume_A3": 10.3, "largest_move_of_the_host_A": 0.7, "guest_Bader_charge_e": -1.62, "segregation_energy_eV": -3.48}}, {"form": "interstitial, on the plane", "such_places_per_nm2": 1.88, "r²SCAN": {"nearest_site_of_the_clean_cell_A": 1.14, "guest_to_neighbours_A": {"Si": [1.66, 1.85], "Mo": [1.93]}, "guest_Voronoi_volume_A3": 12.2, "largest_move_of_the_host_A": 0.74, "guest_Bader_charge_e": -1.58, "segregation_energy_eV": -3.45}}, {"form": "interstitial, 0.4 Å from the plane", "such_places_per_nm2": 1.88, "r²SCAN": {"nearest_site_of_the_clean_cell_A": 1.47, "guest_to_neighbours_A": {"Si": [1.72, 1.78], "Mo": [2.09]}, "guest_Voronoi_volume_A3": 11.8, "largest_move_of_the_host_A": 0.7, "guest_Bader_charge_e": -1.63, "segregation_energy_eV": -3.34}}, {"form": "interstitial, 1.2 Å from the plane", "such_places_per_nm2": 1.88, "r²SCAN": {"nearest_site_of_the_clean_cell_A": 1.29, "guest_to_neighbours_A": {"Si": [1.79, 1.84], "Mo": [2.22, 2.23, 2.34]}, "guest_Voronoi_volume_A3": 11.2, "largest_move_of_the_host_A": 0.78, "guest_Bader_charge_e": -1.57, "segregation_energy_eV": -3.21}}, {"form": "interstitial, 1.1 Å from the plane", "such_places_per_nm2": 1.88, "r²SCAN": {"nearest_site_of_the_clean_cell_A": 1.36, "guest_to_neighbours_A": {"Si": [1.74, 1.77], "Mo": [2.26, 2.32, 2.4]}, "guest_Voronoi_volume_A3": 11.9, "largest_move_of_the_host_A": 0.55, "guest_Bader_charge_e": -1.62, "segregation_energy_eV": -3.16}}, {"form": "interstitial, 0.5 Å from the plane, towards the Si3N4", "such_places_per_nm2": 1.88, "r²SCAN": {"nearest_site_of_the_clean_cell_A": 1.32, "guest_to_neighbours_A": {"Si": [1.6], "Mo": [1.88]}, "guest_Voronoi_volume_A3": 11.8, "largest_move_of_the_host_A": 0.59, "guest_Bader_charge_e": -1.41, "segregation_energy_eV": -2.98}}, {"form": "interstitial, 0.2 Å from the plane", "such_places_per_nm2": 1.88, "r²SCAN": {"nearest_site_of_the_clean_cell_A": 1.51, "guest_to_neighbours_A": {"Si": [1.69, 1.79], "Mo": [2.11]}, "guest_Voronoi_volume_A3": 12.6, "largest_move_of_the_host_A": 0.77, "guest_Bader_charge_e": -1.64, "segregation_energy_eV": -2.86}}], "lowest_form": {"segregation_energy_eV": {"r²SCAN": -4.05, "PBEsol": -3.53, "RPBE": -3.55}, "agreement": "The methods agree on the sign. In r²SCAN, PBEsol and RPBE the interface binds the guest. They span 0.52 eV, or 13% of the largest."}, "cohesion": {"method": "The cell is parted between its two materials by 13 Å of vacuum, with a dipole correction, and relaxed. The change in the work of separation is the guest's energy on the faces less that in its lowest form at the interface (Rice and Wang's measure), so a positive one strengthens it and a negative one embrittles it. This is ideal brittle parting, with no plasticity, and it matters only as far as the guest gathers there. r²SCAN relaxed 12 of the potential's forms on the faces. The two materials stay joined at the cell's second interface.", "lab_check": "This sort missed its lab check, of the sign of a guest's effect on adhesion. With the guest in the lowest form that counted on either face, r²SCAN (in some cases r²SCAN+rVV10) had the right sign in 12 of 13 cases where it lowers a measured adhesion, and in 6 of 11 where it raises one (3 of 11 before we found values on oxides' faces unsound, and stopped counting them). With the guest kept on the wire's face those were 9 of 13 and 9 of 11. Most of the measurements are loose, and a bare face can be far more reactive than a real one.", "doubts": ["Some of these results are doubtful; see the notes after them."], "with_the_guest_on_the_face_of_the_wire": {"form": "added, 1.2 Å beyond the outermost plane of the face of MoSi2", "r²SCAN": {"guest_to_neighbours_A": {"Si": [1.79, 1.79], "Mo": [2.34, 2.9]}, "largest_move_of_the_host_A": 0.06, "guest_Bader_charge_e": -1.58, "change_in_work_function_eV": 0.32, "segregation_energy_eV": -4.55}, "change_in_work_of_separation_eV_per_guest": {"r²SCAN": -0.5, "PBEsol": -0.79, "RPBE": -0.82}}, "with_the_guest_on_the_face_of_the_other_material": {"form": "added, 0.8 Å beyond the outermost plane of the face of Si3N4", "r²SCAN": {"guest_to_neighbours_A": {"N": [1.63], "Si": [1.64]}, "largest_move_of_the_host_A": 0.7, "guest_Bader_charge_e": -0.97, "change_in_work_function_eV": 0.23}}, "notes_on_the_results": {"doubts": ["Relaxed again without the guest, the host of the form on the Si3N4 ends in another form, 0.25 eV below the clean parted cell in r²SCAN. The guest's energies there count from that host. If it takes that form only once the guest has gone, they're too high by as much.", "So its faces are metastable, and the value of a guest that disturbs them is unsure by up to about 0.3 eV.", "The bare Si3N4 is rough and soft. "]}}, "structure": {"about": "The lowest form at the interface, relaxed in r²SCAN, in Å, from the guest outwards. The interface is normal to z.", "cell": [[6.765, 3.918, 0.0], [-6.787, 3.918, 0.0], [-1.081, -1.004, 25.682]], "atoms": "O 0.00 0.00 0.00; Si -1.13 0.98 -0.80; Si 1.68 -0.56 0.27; Mo -1.02 -2.01 -0.49; Mo 1.22 1.85 -0.67; N 1.34 -0.81 1.91; Si 0.30 -2.21 1.80; Si 0.10 -1.40 -2.71; Si 0.13 1.23 -2.85; Si 0.81 2.62 1.69; N -2.76 -0.86 1.52; Si -3.31 -0.84 -0.29; Mo -2.17 -0.08 -2.80; N -0.91 2.96 1.78; Si 3.54 0.55 -0.65; Si 1.93 0.20 3.14; Mo 2.37 -0.05 -2.86; N 1.24 1.82 3.16; N -0.69 -2.11 3.19; Mo -3.36 1.88 -0.66; Si -3.49 0.81 1.62; Si -2.41 -1.85 2.98; Si -2.18 2.58 -2.81; Si 2.35 2.56 -2.78; N -3.04 1.53 3.13; N 3.67 0.44 2.94; Mo 0.09 3.85 -2.84; N 1.41 -0.63 4.58; Si 0.38 -2.06 4.58; Si -1.06 0.59 -5.03; Si 1.22 -0.71 -5.05; Si 0.71 2.73 4.55; Si -4.45 1.25 -2.76; N -2.86 -0.99 4.47; N -1.05 2.92 4.54; Mo -1.04 -2.00 -5.06; Mo 1.21 1.91 -5.07; Si -5.52 0.50 -0.35; Si 4.66 1.24 -2.77; N -5.29 0.39 1.66; Si 5.63 -0.65 0.06; Si 4.76 -0.95 3.08; Si -3.58 0.63 4.51; Si -1.04 3.22 -5.03; Si -3.30 -0.70 -5.04; Si 3.47 0.60 -5.03; Si 1.92 0.25 5.98; Mo -3.30 1.90 -5.05; N -0.61 -2.04 6.00; N 1.19 1.87 5.98; Si -2.37 -1.86 5.92; N -3.07 1.47 5.96; N 3.68 0.43 5.93; N -5.35 0.44 4.50; Si 0.08 1.27 -7.31; Si 0.06 -1.35 -7.31; Si -5.57 0.60 -5.01; N 1.41 -0.61 7.40; Mo -2.19 -0.04 -7.28; Mo 2.33 -0.04 -7.28; Si 4.73 -1.00 5.96; Si 0.39 -2.06 7.44; Si 0.71 2.73 7.41; N -2.85 -1.00 7.37; N -1.05 2.90 7.39; Si -2.20 2.58 -7.27; Si 2.32 2.57 -7.29; Mo 0.06 3.88 -7.27; Si -3.58 0.62 7.40; Si -4.44 1.28 -7.31; Si 4.59 1.27 -7.32; Si 1.94 0.24 8.82; N 1.22 1.86 8.83; N -0.60 -2.06 8.87; N -5.34 0.44 7.43; Si -2.36 -1.86 8.81; N -3.07 1.48 8.82; N 3.70 0.43 8.87; Si -1.10 0.62 -9.56; Si 1.19 -0.66 -9.57; Mo 1.18 1.93 -9.49; Mo -1.07 -1.98 -9.51; Si 4.75 -1.00 8.83; Si -1.10 3.24 -9.51; Si -3.33 -0.69 -9.56; Mo -3.34 1.95 -9.48; Si 3.43 0.63 -9.65; N 1.43 -0.69 10.20; Si 0.38 -2.10 10.34; N -2.87 -0.95 10.21; Si 0.77 2.71 10.28; N -0.97 2.93 10.22; Si -3.59 0.66 10.28; Si -5.59 0.63 -9.51; N -5.33 0.42 10.40; Si 0.03 1.36 -11.69; Si 1.97 0.12 11.62; N 1.31 1.74 11.60; Mo -2.19 -0.02 -11.70; N -0.66 -1.98 11.75; Mo 2.28 0.05 -11.83; Si -2.44 -1.74 11.69; N -3.03 1.62 11.58; Si 0.23 -1.40 -12.14; Mo 0.01 3.92 -11.62; N 3.72 0.43 11.70; Si -4.41 1.29 -11.66; Si 4.90 -0.98 11.70; Si -2.23 2.47 -12.36; Si 2.09 2.74 -12.33; Si 4.64 1.30 -11.96"}, "run_times": ["relaxations with the learned potential PET-MAD, which propose the guest's sites, 4 runs (81 to 110 atoms): 173 to 504 s each on 16 vCPUs (AMD EPYC, Intel Xeon).", "r²SCAN relaxation, 70 runs (81 to 111 atoms): 50 to 1,265 s each on 8 vCPUs (AMD EPYC, Intel Xeon).", "r²SCAN single point, with a search for lower electronic states, in the DFT code, 26 runs (81 to 111 atoms): 267 to 3,395 s each on 8 vCPUs (AMD EPYC, AMD EPYC 9755, Intel Xeon).", "PBEsol stresses of the perfect crystal, for its lattice, in the DFT code (3 atoms): 20 s on 16 vCPUs (AMD EPYC).", "PBEsol single point, with a search for lower electronic states, in the DFT code, 11 runs (81 to 111 atoms): 133 to 1,487 s each on 8 vCPUs (AMD EPYC, AMD EPYC 9755, Intel Xeon).", "RPBE stresses of the perfect crystal, for its lattice, in the DFT code (3 atoms): 19 s on 16 vCPUs (AMD EPYC).", "RPBE single point, with a search for lower electronic states, in the DFT code, 11 runs (81 to 111 atoms): 152 to 1,390 s each on 8 vCPUs (AMD EPYC, AMD EPYC 9755, Intel Xeon).", "r²SCAN single point, with a search for lower electronic states, in the DFT code, in which at least one calculation stopped for want of memory, 3 runs: 100 to 181 s each on 8 vCPUs (AMD EPYC, AMD EPYC 9755, Intel Xeon).", "r²SCAN single point, with a search for lower electronic states, in the DFT code, 5 runs (111 to 433 atoms): 39 to 83 s each on one H100.", "rev-vdW-DF2 stresses of the perfect crystal, for its lattice, in the DFT code (3 atoms): 36 s on 16 vCPUs (Intel Xeon).", "rev-vdW-DF2 single point, with a search for lower electronic states, in the DFT code, 2 runs (81 to 82 atoms): 183 to 313 s each on 8 vCPUs (AMD EPYC, Intel Xeon).", "r²SCAN relaxation (433 atoms): 20 s on one H100.", "PBEsol single point, with a search for lower electronic states, in the DFT code, 2 runs (432 to 433 atoms): 28 to 42 s each on one H100.", "RPBE single point, with a search for lower electronic states, in the DFT code, 2 runs (432 to 433 atoms): 34 to 42 s each on one H100.", "rev-vdW-DF2 single point, with a search for lower electronic states, in the DFT code, 2 runs (432 to 433 atoms): 29 to 45 s each on one H100."]}